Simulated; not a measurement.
{"formula": "TlV2Cl8", "space_group": "C2/m", "property": "plasma frequency and Fermi velocity", "method": {"name": "r²SCAN+U+rVV10 (U = 1 eV on V)", "program": "The DFT code and BoltzTraP2 26.3.1", "known_error": "In our tests on 28 metals, its plasma frequencies missed the measured ones by 13% in the median and were mostly too high, most of all in the magnets Fe and FeSn, at 1.7 and 2.6 times the measured."}, "notes": ["BoltzTraP2 interpolated the bands from 512 irreducible k-points. The sums over the Fermi surface are at 300 K, without spin–orbit coupling. The plasma frequency is Drude's, unscreened. All electrons are taken to have one mean free path λ, which isn't calculated. Correlations that make electrons heavier are left out.", "These figures depend on the U, and this method can leave a real Mott insulator metallic.", "These are the figures of the magnetic order that is given, and can change much with that order.", "The remaining notes are on the crystal's structure and ground state.", "r²SCAN+U+rVV10 can choose the wrong magnetic order, or give one to a crystal that really has none."], "caution": "The crystal's structure or ground state is in some doubt; see the notes after the results.", "values": {"plasma_frequency_eV": 0.63, "rms_fermi_velocity_1e5_m_per_s": 0.97, "resistivity_times_mean_free_path_1e-16_ohm_m2": 130, "lowest_plasma_frequency_eV": 0.24, "highest_plasma_frequency_eV": 0.88, "resistivity_times_mean_free_path_along_best_axis_1e-16_ohm_m2": 74.5, "resistivity_times_mean_free_path_along_worst_axis_1e-16_ohm_m2": 709, "spin_polarisation_of_current_percent": 100}, "structure": {"cell": {"a": 12.653, "b": 6.789, "c": 7.893, "beta": 108.55}, "sites": [["Tl", "2a", 0, 0, 0], ["V", "4i", 0.2058, 0, 0.6888], ["Cl", "4i", 0.1735, 0, 0.3988], ["Cl", "4i", 0.3858, 0, 0.8176], ["Cl", "8j", 0.1265, 0.249, 0.7754]], "relaxed_in": "r²SCAN+U+rVV10 (U = 1 eV on V)", "starting_structure": "a calculated one from the Alexandria database"}, "ground_state": {"method": "r²SCAN+U+rVV10", "program": "dft", "energy_above_hull_meV_per_atom": 115, "magnetic_order": "ferromagnetic", "kind_of_order_is_decided_in_this_method": false}, "notes_on_the_results": {"notes": ["The plasma frequency is 0.88 eV at 20° from [10−1], 0.61 along b and 0.24 at 7° from [101], with a root mean square of 0.63.", "The resistivity times λ is 74.5 × 10⁻¹⁶ Ω m² at 22° from [10−1], 121 along b and 709 at 5° from [101], with a harmonic mean of 130.", "The mean plasma frequency is 0.63 eV for the majority spin and 0.00 eV for the minority spin, which add in squares. In these sums the two spins have 0.48 and 0.00 states per eV and atom. With one relaxation time, the current's spin polarisation is 100%, in favour of the majority spin.", "The remaining notes are on the crystal's structure and ground state.", "The magnetic order is undecided, since the lowest states are too close to rank with confidence.", "The ground state's Fermi level lies about 0.2 eV below a gap of about 1.4 eV, with 1 hole between them for every 11 atoms.", "The crystal comes out as a metal with its U, which suits insulators: a U favours moments, and an order of charges or orbitals that would open a gap can be missed."]}, "run_times": {"this_property": ["r²SCAN+U+rVV10 single point with band energies, 5 runs (11 atoms, 384 k-points, spin-polarised): from 26 s (bands at 320 k-points) to 77 s (bands at 72 k-points) on 16 vCPUs, summing to 3.7 min.", "BoltzTraP2, band interpolation and Boltzmann transport, 3 runs (11 atoms, 4 bands): from 2 s (72 irreducible k-points) to 3 s (512 irreducible k-points) on 4 vCPUs (Intel Xeon), summing to 7 s.", "Together these used 59 vCPU-minutes."]}}